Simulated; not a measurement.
{"film": "amorphous Ga–Zn oxide (Ga:Zn = 5:1)", "defect": "an oxygen vacancy", "method": "Plane-wave PAW DFT in VASP 6.6.1, with the potentials In_d, Ga_d_GW, Zn, O and H, at 450 eV, in a periodic amorphous cell of about 72 metal atoms, made self-consistent at the one k-point (¼, ¼, ¼). Each run begins with a rough one in PBEsol, which in a charged cell gives a BRMIX warning, as it starts from neutral atoms. Every run is a single point at a structure that r²SCAN relaxed in our DFT code, in a cell that a learned potential had quenched. A defect's structure is a minimum from a search about one site. It needn't be the lowest there, nor its charge the stable one. The cell has one defect for about 100 O, and a uniform background cancels any charge. Its O are matched to the perfect film's by the least movement, which also names any vacant site, and a distance from the defect is from the nearest of that site and its H. r²SCAN and LAK are meta-GGAs, and HSE06 is a screened hybrid. A shift is a core electron's binding energy, as XPS sees it, less its element's mean in the perfect cell. An initial-state shift has no hole, and is that of the depth of r²SCAN's 1s level, for the metals too. A shift with the hole comes from the cost in total energy of taking an electron from one atom's O 1s, In 3d, Ga 2p or Zn 2p shell and out of the cell, while the valence electrons relax, without spin, and the atoms and the other core electrons are held. That cost less the 1s level's depth is set against its mean over eight O, or two atoms of that metal, drawn at random from the perfect cell, and the difference is added to the initial-state shift. A defect's cell is aligned with the perfect one on the levels of the half of the atoms that lie furthest from the defect. The atoms described are any hydroxyl's O, the nearest metal to any H on metal and, where electrons are trapped, the nearby metal or pair of metals whose spheres gain most s electrons in r²SCAN. Beside an H, those must also match the metals that hold the electrons in our DFT code. If that leaves no O or no metal, the most changed one is added, which is that within 4 Å whose 1s level the defect moves most, up or down. In, Ga and Zn count as bonded to O within 2.65, 2.35 and 2.5 Å, and to H within 2.45, 2.2 and 2.25, and H to O within 1.3.", "film's_making": "The film is modelled by 8 cubic, periodic and stoichiometric cells of 174 atoms, with no surface and no hydrogen of their own. A learned potential cooled each from a melt, at 10 K/ps from 1,900 to 700 K, at no pressure. r²SCAN relaxed the cells to zero pressure, though a cube keeps a shear stress of about 1 GPa, and aged them: it put a vacancy (neutral, and +2) or a proton at each O, or a hydride beside each metal atom, relaxed, undid that and relaxed again, and kept any form that was over 0.04 eV lower with no O–O or metal–metal bond. A wider search can still find lower ones. A sputtered or ALD film isn't made so, and its structure may differ.", "known_errors": "An initial-state shift can have the wrong sign beside a defect: in our first 450 or so defects, r²SCAN's hole added 0.4 to 1.0 eV at a hydroxyl, and took 0.3 to 1.0 eV from a metal with trapped electrons, 0.2 ± 0.1 from a hydride's metal and 0.1 ± 0.2 from an O beside a vacancy. Beside a charged defect that was alone, with no free carriers, the shifts would be roughly 0.2 eV higher for each positive charge and lower for each negative one, which can be 100% of them, and that isn't added. The few drawn atoms leave the zero of the shifts with a hole unsure by about 0.04 eV, or 8% of a shift of 0.5 eV. In five defects' cells, a cutoff of 600 eV or four k-points moved r²SCAN's shifts by at most 0.01 eV, or 2% of their mean size. Between gases, such shifts were within about 5% of those of PySCF with all electrons, though each metal had only two or three gases. No larger cell was tried, and no second code has repeated a film.", "lab_check": "Against hydroxyls' measured O 1s shifts in eight crystalline hydroxides and oxyhydroxides, r²SCAN's were 14% (0.16 eV) off on average, mostly too small, which passes our bar of 25%. LAK's and HSE06's were 12% off. In amorphous InGaZnO₄, ZnGa₂O₄ and ZnAl₂O₄, seven separations of O 1s from a metal's line, less the same in that metal's own oxide, were 92% (0.23 eV) off in r²SCAN, which misses that bar, though the sources themselves scatter by 0.1 to 0.3 eV. The shifts of metal–metal bonds in GaSe and InSe had the right sign and were 33% too small, but are too few for a test. No shift at a vacancy or a hydride was checked.", "series": "XPS shifts: oxygen vacancies in amorphous Ga–Zn oxide (Ga:Zn = 5:1)", "cell": {"name": "cell 4, site 130", "atoms_with_no_defect": "Ga60 Zn12 O102", "side_Å": 12.78, "film's_density_g/cm³": 5.2}, "charge": "+2", "metals_about_the_vacant_site_in_the_perfect_film": "Ga3", "atoms_within_4_Å_of_the_defect_or_described_below,_by_their_numbers_in_this_cell,_xyz_in_Å": "the vacant site: 0.00 0.00 0.00; O 76: -0.65 0.94 0.85; Ga 27: -2.02 -0.19 0.14; Ga 44: 1.67 -1.31 -0.55; Ga 55: 0.48 0.23 2.13; O 129: 1.28 -1.21 1.32; O 74: 0.52 -2.52 -1.27; O 86: 2.13 -0.24 -2.05; O 139: -2.27 -1.80 -0.77; Ga 20: -0.38 2.89 0.96; O 159: -3.03 0.60 -1.12; O 156: 1.41 2.94 0.47; O 118: -2.81 -0.58 1.77; O 120: -0.82 0.52 -3.28; Ga 52: 0.98 0.12 -3.41; O 150: -0.73 0.22 3.49; O 160: 0.66 2.67 -2.29; O 144: 1.81 1.28 2.84; O 94: -1.65 3.33 -0.25; Zn 66: -1.22 -3.38 -1.27; Ga 24: -2.41 0.75 2.89; Zn 63: 3.00 2.09 1.25; O 166: 3.36 -1.94 -0.25; O 106: 3.78 1.03 -0.19; Ga 33: -1.00 2.38 -3.04", "about_this_form": ["A wider search in r²SCAN has since found a lower form at this site and charge."], "atoms": [{"line": "O 1s of atom 76", "is": "the most changed O within 4 Å", "neighbours_(and_how_many_O_each_metal_has)": "Ga at 1.85 Å (4 O), Ga at 1.92 Å (4 O), Ga at 1.97 Å (4 O)", "from_the_defect_Å": 1.42, "in_the_perfect_film": "Ga at 1.80 Å (4 O), Ga at 1.85 Å (5 O), Ga at 1.88 Å (5 O)", "moved_from_there_Å": 1.25, "initial-state_shift_in_r²SCAN_eV": 0.89, "of_which_the_change_from_the_perfect_film_eV": 1.47, "shift_with_the_hole_eV": {"r²SCAN": 0.83, "LAK": 0.84, "HSE06": 0.88}}, {"line": "Ga 2p of atom 55", "is": "the most changed metal within 4 Å", "neighbours": "O at 1.83, 1.83, 1.84 and 1.85 Å; nearest metal Ga at 3.03 Å", "from_the_defect_Å": 2.19, "in_the_perfect_film": "O at 1.87, 1.88, 1.91, 1.92 and 2.03 Å; nearest metal Ga at 2.81 Å", "moved_from_there_Å": 0.16, "initial-state_shift_in_r²SCAN_eV": 0.55, "of_which_the_change_from_the_perfect_film_eV": 0.81, "shift_with_the_hole_eV": {"r²SCAN": 0.56, "LAK": 0.54, "HSE06": 0.59}}], "other_atoms_within_4_Å": {"columns": "the atom (and its neighbours), its distance from the defect in Å, its initial-state shift in r²SCAN, and the change in that from the perfect film, in eV", "rows": ["Ga 27 (4 O) 2.03 0.20 0.48", "Ga 44 (4 O, was 5 O) 2.19 0.64 0.68", "O 129 (Ga3) 2.19 1.19 1.25", "O 74 (Ga2Zn) 2.87 0.16 0.33", "O 86 (Ga2Zn2) 2.96 0.73 0.37", "O 139 (Ga2Zn) 2.99 -0.33 -0.37", "Ga 20 (4 O) 3.07 0.13 0.40", "O 159 (Ga3) 3.28 -0.51 -0.14", "O 156 (Ga2Zn) 3.30 -0.28 0.25", "O 118 (Ga2Zn) 3.37 0.26 0.32", "O 120 (Ga3) 3.42 0.41 0.34", "Ga 52 (4 O) 3.55 0.43 0.29", "O 150 (Ga3) 3.57 0.46 1.03", "O 160 (Ga3) 3.58 -0.20 0.07", "O 144 (Ga2Zn2) 3.61 0.69 0.56", "O 94 (Ga2, was Ga3) 3.72 -0.63 -0.58", "Zn 66 (4 O) 3.81 0.26 -0.13", "Ga 24 (4 O, was 5 O) 3.84 0.52 0.78", "Zn 63 (5 O) 3.86 -0.14 0.12", "O 166 (Ga3) 3.89 0.23 0.20", "O 106 (GaZn2) 3.92 -0.21 0.15", "Ga 33 (4 O, was 5 O) 3.99 0.18 0.15"]}, "initial-state_shifts_in_r²SCAN_of_the_cell's_101_O": {"mean_change_from_the_perfect_film_of_the_15_within_4_Å_eV": 0.35, "greatest_eV": {"here": 1.19, "at_the_same_sites_in_the_perfect_film": 0.96}, "number_over_+0.8_eV": {"here": 3, "at_the_same_sites_in_the_perfect_film": 2}}, "rough_addition_to_the_shifts_beside_the_defect_if_it_were_alone,_with_no_background_or_free_carriers,_as_a_point_charge_in_the_film's_calculated_static_permittivity_eV": 0.47, "mean_seconds_for_one_hole_on_16_vCPUs,_with_the_last_two_starting_from_r²SCAN's_orbitals": {"the start in PBEsol": 294, "r²SCAN": 374, "LAK": 378, "HSE06": 3132}, "run_times": ["r²SCAN ground state, with core levels and field gradients, in VASP, 2 runs (173 to 174 atoms): 527 to 705 s each on 16 vCPUs (AMD EPYC, Intel Xeon).", "single points with a core hole in r²SCAN, then LAK, then HSE06, in VASP, 2 runs (173 atoms): 3,422 to 4,939 s each on 16 vCPUs (AMD EPYC, Intel Xeon).", "LAK ground state, with core levels and field gradients, in VASP (173 atoms): 1,224 s on 16 vCPUs (AMD EPYC).", "HSE06 ground state, with core levels and field gradients, in VASP (173 atoms): 3,460 s on 16 vCPUs (AMD EPYC)."]}